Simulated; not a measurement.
{"formula": "Ba3Hf2O5S2", "space_group": "I4/mmm", "property": "Bader charges", "method": {"name": "r²SCAN, with Bader's analysis of the density", "program": "our DFT code", "known_error": "In our tests on over 100 crystals, our DFT code's and VASP's mean charges of an element differed by 0.01 e in the median, and by about 0.3 e at most, in perchlorates, where our DFT code's match a calculation with all the electrons."}, "notes": ["Sites are numbered by element in the order of the structure's list, and are given only where an element's atoms differ by 0.05 e or more.", "A Bader charge is not an oxidation state: in a salt it's usually smaller, and in an alloy it also counts how the atoms share the space.", "Our own script averages the atoms' charges, and gives any maximum of the density on a bond between two like atoms of a non-metal or metalloid to those atoms.", "The values leave out spin–orbit coupling.", "The remaining notes are on the crystal's structure and ground state.", "The gap in r²SCAN is typically 20 to 30% too narrow, by our tests.", "With spin–orbit coupling a gap in r²SCAN is usually too narrow, so it needn't be nearer the real one than the gap without."], "structure": {"cell": {"a": 4.26, "c": 24.191}, "sites": [["Ba", "2a", 0, 0, 0], ["Ba", "4e", 0, 0, 0.1731], ["Hf", "4e", 0, 0, 0.4154], ["O", "2b", 0, 0, 0.5], ["O", "8g", 0, 0.5, 0.084], ["S", "4e", 0, 0, 0.3073]], "relaxed_in": "r²SCAN", "starting_structure": "a calculated one from the Alexandria database"}, "values": {"mean_charges_e": {"Ba": 1.51, "Hf": 2.62, "O": -1.41, "S": -1.37}, "charges_of_unlike_sites_e": {"Ba1": 1.58, "Ba2": 1.48}, "mean_basin_volumes_Å3": {"Ba": 23.1, "Hf": 10.4, "O": 14.1, "S": 29.4}}, "ground_state": {"method": "r²SCAN", "program": "our DFT code", "energy_above_hull_meV_per_atom": 57, "magnetic_order": "none"}, "run_times": {"this_property": ["Our DFT code, r²SCAN single point with Bader charges (12 atoms, 243 k-points): 18 s on 4 vCPUs (AMD EPYC)."]}}